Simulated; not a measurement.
{"molecule": "Ta(NtBu)(NEtMe)2", "what": "The cross section and rate for the ionisation of (tert-butylimido)bis(ethylmethylamido)tantalum by electrons, with its polarisability, in the gas", "formula": "C10H25N3Ta", "ligands": {"NtBu": "tert-butylimido", "NEtMe": "ethylmethylamido"}, "about": "Each species is calculated as one molecule in vacuum, in its lowest form found. Molecules are chosen to fill series, and some have never been made.", "series": ["The ions of Ta(NtBu)X2, in the gas", "The ions of Ta(NtBu)(NEtMe)ₙ, in the gas"], "method": {"structure": "The lowest form found of the neutral, a doublet, from starts that the learned potential OrbMol-v2 proposed. It was relaxed in ωB97X-D3(BJ), in PySCF.", "cross_section": "The binary-encounter-Bethe (BEB) model of Kim and Rudd (Phys. Rev. A 50, 3954), a formula with no fitted constant, on the binding and kinetic energies of Hartree–Fock orbitals from PySCF 2.15.1. Those are in def2-TZVP. The level with the largest share (93%) of the orbital that ωB97X-D3(BJ)'s ion lacks is moved to ωB97M-V's vertical ionisation energy, as is any that lies above that, and the others keep Hartree–Fock's energies, which are often too deep. The rates depend strongly on those levels, so they're rougher than the peak. It's the total over all the ions that a collision gives, but leaves out excitation followed by autoionisation. Orbitals of like energies are listed together. Atoms beyond Ne have that basis uncontracted, and SBKJC core potentials, after Huo and Kim (Chem. Phys. Lett. 319, 576). Ionisation from those cores is left out.", "on_G₀W₀'s_levels": "The same sum, on ωB97X-D3(BJ)'s orbitals in that basis, with their binding energies from PySCF's G₀W₀ (density-fitted, by analytic continuation), and with no level moved. Each estimates a band of the photoelectron spectrum, without spin–orbit coupling, though beyond about 20 eV a real band often breaks up into satellites. Levels that DFT puts deeper than 40 eV only keep DFT's energies, and are marked so. A level's make-up is Löwdin's, in the free atoms' orbitals. Each spin has levels of its own, which only roughly stand for the ion's multiplets.", "dipole_and_polarisability": "ωB97M-V without its VV10 term, in PySCF, with all electrons in x2c-TZVPPall and diffuse functions. The polarisability is the electronic part alone, from the dipole in small static fields."}, "checks_against_measurements": ["On 1 measured peak cross section of a transition metal's compound, BEB on Hartree–Fock's levels is off by 0.30 Å² (2.0%), but that is too few to judge. BEB on G₀W₀'s levels is off by 9.7%.", "The rates, and the cross sections away from the peak, aren't checked.", "On 23 measured first photoelectron bands of transition metals' compounds (mostly closed shells), G₀W₀ is off by a mean of 0.25 eV (2.6%) and at most 0.7 eV, which passes the limit of 5% that was set beforehand. Their deeper levels aren't checked.", "On 16 measured polarisabilities (of hydrides, halides, three metallocenes and OsO4), ωB97M-V is off by a mean of 0.31 Å³ (3.6%), which passes the limit of 6% that was set beforehand, as do its trends. It had no case like this one, so this counts as unchecked."], "vertical_ionisation_energy_eV": {"ωB97M-V": 6.32, "PBE0-D3(BJ)": 6.26, "r²SCAN-D4": 6.29, "B2GP-PLYP-D3(BJ)": 6.13}, "Hartree–Fock_orbitals_[binding_eV,kinetic_eV,electrons]": [[7.9, 29.0, 1, "moved to the ionisation energy"], [8.9, 38.7, 2], [9.3, 42.6, 1], [9.5, 40.2, 2], [9.8, 37.5, 1], [10.0, 40.4, 2], [12.3, 39.8, 2], [12.6, 34.0, 4], [12.9, 39.0, 4], [13.4, 30.4, 6], [13.6, 36.6, 2], [14.2, 30.3, 4], [14.4, 27.9, 4], [14.9, 27.9, 2], [15.1, 32.4, 2], [15.9, 26.5, 6], [16.1, 30.6, 4], [16.6, 31.4, 2], [17.1, 30.2, 4], [17.4, 25.1, 2], [17.8, 27.2, 2], [19.3, 40.5, 2], [21.8, 37.4, 4], [24.4, 37.9, 4], [24.8, 34.7, 4], [25.9, 47.2, 2], [27.4, 37.0, 4], [30.6, 41.7, 2], [32.2, 46.3, 4], [47.5, 47.7, 1], [48.9, 45.7, 3], [49.7, 45.6, 2], [87.6, 35.9, 2], [305.6, 435.9, 20], [422.4, 601.9, 6]], "BEB_cross_section_Å²": {"8 eV": 0.357, "10 eV": 1.04, "12 eV": 2.42, "15 eV": 5.61, "20 eV": 13.6, "30 eV": 25.7, "50 eV": 35.7, "70 eV": 38.0, "100 eV": 37.0, "200 eV": 29.4, "500 eV": 17.3, "1000 eV": 10.5}, "its_peak": {"eV": 74, "Å²": 38.0}, "BEB_rate_coefficient_for_Maxwellian_electrons_m³_per_s": {"kT = 2 eV": {"value": 1.6e-15, "with_the_methods'_highest_and_lowest_ionisation_energies": [1.6e-15, 1.7e-15]}, "kT = 3 eV": {"value": 9.4e-15, "with_the_methods'_highest_and_lowest_ionisation_energies": [9.4e-15, 9.8e-15]}, "kT = 5 eV": {"value": 5.3e-14, "with_the_methods'_highest_and_lowest_ionisation_energies": [5.3e-14, 5.4e-14]}, "kT = 10 eV": {"value": 2.6e-13, "with_the_methods'_highest_and_lowest_ionisation_energies": [2.6e-13, 2.6e-13]}}, "on_G₀W₀'s_levels": {"G₀W₀_levels_[binding_eV,kinetic_eV,electrons,make-up]": [[6.4, 27.9, 1, "62% Ta 5d, 30% Ta 6s"], [8.0, 42.2, 2, "72% N 2p"], [8.2, 42.2, 2, "68% N 2p"], [8.8, 40.5, 3, "55% N 2p, 22% Ta 5d"], [8.9, 39.3, 1, "53% N 2p, 24% Ta 5d"], [11.1, 41.7, 2, "36% C 2p, 30% N 2p"], [11.6, 34.5, 4, "58% C 2p, 27% H 1s"], [11.8, 40.2, 4, "40% C 2p, 28% N 2p"], [12.5, 31.9, 4, "50% C 2p, 40% H 1s"], [12.7, 29.1, 2, "55% C 2p, 42% H 1s"], [12.7, 37.3, 2, "60% C 2p, 23% H 1s"], [13.2, 31.5, 4, "56% C 2p, 32% H 1s"], [13.4, 28.1, 4, "57% C 2p, 34% H 1s"], [13.9, 28.6, 2, "60% C 2p, 34% H 1s"], [14.0, 32.8, 2, "52% C 2p, 25% H 1s"], [14.7, 27.2, 6, "64% C 2p, 28% H 1s"], [14.7, 31.5, 4, "52% C 2p, 22% H 1s"], [15.2, 31.6, 2, "54% C 2p, 21% H 1s"], [15.7, 31.2, 4, "52% C 2p, 22% N 2p"], [15.9, 25.5, 2, "56% C 2p, 24% H 1s"], [16.3, 27.7, 2, "53% C 2p, 24% H 1s"], [17.1, 40.6, 2, "32% C 2p, 22% H 1s"], [19.3, 38.3, 4, "30% H 1s, 26% C 2p"], [21.5, 39.0, 4, "38% C 2s, 32% H 1s"], [21.8, 35.5, 4, "47% C 2s, 33% H 1s"], [22.0, 47.8, 2, "33% N 2s, 22% C 2p"], [23.9, 38.0, 4, "52% C 2s, 26% H 1s"], [25.9, 41.8, 2, "50% C 2s"], [27.3, 46.9, 4, "40% N 2s, 29% C 2s"], [43.8, 46.4, 3, "98% Ta 5p", "DFT's"], [44.4, 45.6, 3, "95% Ta 5p", "DFT's"], [78.4, 36.4, 2, "96% Ta 5s", "DFT's"], [279.6, 435.5, 20, "99% C 1s", "DFT's"], [391.3, 601.4, 6, "100% N 1s", "DFT's"]], "BEB_cross_section_Å²": {"8 eV": 0.326, "10 eV": 1.77, "12 eV": 3.59, "15 eV": 8.28, "20 eV": 18.0, "30 eV": 31.6, "50 eV": 42.1, "70 eV": 44.1, "100 eV": 42.5, "200 eV": 33.3, "500 eV": 19.4, "1000 eV": 11.7}, "its_peak": {"eV": 70, "Å²": 44.1}, "BEB_rate_coefficient_for_Maxwellian_electrons_m³_per_s": {"kT = 2 eV": 2.3e-15, "kT = 3 eV": 1.3e-14, "kT = 5 eV": 7.1e-14, "kT = 10 eV": 3.3e-13}, "agreement": "Its first level, at 6.44 eV, is 2% above ωB97M-V's vertical ionisation energy. Its peak is 16% above that on Hartree–Fock's levels, and its rate at kT = 3 eV is 41% above theirs."}, "in_ωB97M-V": {"dipole_moment_D": 2.53, "mean_polarisability_Å³": 30.3}, "atoms_in_ωB97X-D3(BJ)_Å": "Ta 0.000 0.000 0.000; C 3.169 0.171 2.371; C 3.097 -0.047 0.851; C 3.861 1.073 0.129; C 3.709 -1.411 0.495; N 1.720 -0.022 0.427; H 4.212 0.172 2.726; H 2.624 -0.629 2.896; H 2.710 1.136 2.638; H 4.922 1.087 0.429; H 3.415 2.052 0.367; H 3.808 0.930 -0.962; H 3.677 -1.573 -0.593; H 3.142 -2.220 0.981; H 4.759 -1.471 0.826; C -3.637 0.509 1.669; C -2.626 -0.612 1.427; N -1.232 -0.200 1.569; C -0.818 -0.049 2.957; H -4.668 0.138 1.557; H -3.539 0.927 2.682; H -3.484 1.331 0.952; H -2.778 -1.025 0.414; H -2.827 -1.454 2.118; H 0.249 0.208 3.007; H -1.380 0.750 3.473; H -0.973 -0.989 3.521; C 1.660 -1.175 -2.878; C 0.205 -0.810 -3.117; N -0.456 -0.341 -1.913; C -1.858 -0.014 -2.128; H 2.129 -1.522 -3.812; H 1.743 -1.974 -2.126; H 2.224 -0.308 -2.501; H 0.137 -0.029 -3.900; H -0.341 -1.689 -3.514; H -2.308 0.423 -1.214; H -1.983 0.749 -2.919; H -2.464 -0.899 -2.402", "run_times": ["ωB97X-D3(BJ) relaxations of a neutral species, with its vibrations, and its single points in four functionals and with spin–orbit coupling, and its ions at that structure, its Hartree–Fock orbitals and its dipole in small fields, in PySCF (39 atoms): 6,022 s on 32 vCPUs (AMD EPYC).", "ωB97X-D3(BJ) single points of a neutral and its cation, with the neutral's Hartree–Fock orbitals and G0W0 levels, in PySCF (39 atoms): 2,238 s on 32 vCPUs (Intel Xeon)."]}